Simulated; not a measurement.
{"formula": "Pd2Si", "space_group": "P-62m", "property": "relaxed structure and ground state", "method": {"name": "vdW-DF-cx", "program": "VASP 6.6.1", "in_general": "The crystal is relaxed with density functional theory in VASP, a plane-wave PAW code, using vdW-DF-cx, a nonlocal van der Waals functional, with spin. DFT starts from a learned potential's guess (PET-MAD or PET-OMat) where that lies near the starting structure, and from the starting structure too where the guess goes far. A few collinear magnetic orders are tried wherever a moment survives, and the relaxation keeps the starting symmetry unless such an order lowers it. All this is at 0 K, for perfectly ordered crystals, without zero-point energy, spin–orbit coupling or a Hubbard U. VASP gives the energies, forces and stresses, and our own optimiser moves the atoms and the cell, with the stress corrected for the finite cutoff."}, "values": {"volume_Å3_per_atom": 14.01, "density_g_per_cm3": 9.52, "formation_energy_eV_per_atom": -0.721, "band_gap_eV": 0.0, "magnetic_order": "none"}, "structure": {"cell": {"a": 6.476, "c": 3.471}, "sites": [["Pd", "3f", 0.3939, 0, 0], ["Pd", "3g", 0.7351, 0, 0.5], ["Si", "1a", 0, 0, 0], ["Si", "2d", "1/3", "2/3", 0.5]], "relaxed_in": "vdW-DF-cx", "starting_structure": "a measured one from the Crystallography Open Database", "before_relaxation": {"space_group": "P-62m", "cell": {"a": 6.496, "c": 3.433}, "sites": [["Pd", "3f", 0.3938, 0, 0], ["Pd", "3g", 0.7364, 0, 0.5], ["Si", "1a", 0, 0, 0], ["Si", "2d", "1/3", "2/3", 0.5]]}}, "measured": ["Measured at an unlisted temperature: a = 6.496 Å and c = 3.433 Å (Acta Chemica Scandinavica 20, 2381, 1966; COD 9017376). The relaxed volume is 0.5% larger. In the measured cell, the relaxed fractional coordinates put every atom within 0.01 Å of its measured place."], "notes_on_the_results": {"notes": ["Relaxed Pd₂Si: space group P-62m, 9 atoms in the primitive cell, 14.01 Å³ per atom, 9.52 g/cm³", "Neighbours: Pd1 has 5 Si (1 at 2.55 and 4 at 2.64 Å) and 6 Pd (2 at 2.81 and 4 at 2.84 Å). Pd2 has 4 Si (2 at 2.41 and 2 at 2.44 Å) and 8 Pd (2 at 2.81, 4 at 2.84 and 2 at 2.97 Å) [distorted cuboctahedron]. Si1 has 9 Pd (6 at 2.44 and 3 at 2.55 Å) [tricapped trigonal prism]. Si2 has 9 Pd (3 at 2.41 and 6 at 2.64 Å). The shortest Si–Si distance is 3.47 Å.", "Formation energy: −0.721 eV per atom, from fcc Pd (space group Fm-3m) and Si (space group Fd-3m).", "Magnetism: no moments. No lower state came from starting with parallel spins.", "Band gap (vdW-DF-cx): none, so it is a metal. Its electrons could fill whole bands, but these overlap the next by at least 1.69 eV. The density of states at the Fermi level, averaged over about 0.1 eV, is 0.20 per eV per atom."]}, "run_times": {"this_calculation": ["VASP, vdW-DF-cx single point, 4 runs (9 atoms): from 39 s (45 k-points, spin-polarised, light settings) to 78 s (432 k-points) on 16 vCPUs, summing to 3.9 min.", "The learned potential PET-OMat, finite-difference Hessian to precondition DFT's relaxation, 2 runs (9 atoms): 10 to 13 s each on 4 vCPUs (AMD EPYC).", "VASP, vdW-DF-cx relaxation, 2 runs (9 atoms): 3.4 min (432 k-points, 3 steps) and 3.5 min (225 k-points, 4 steps) on 16 vCPUs (AMD EPYC).", "VASP, vdW-DF-cx single point with band energies (9 atoms, 396 k-points, bands at 98 k-points): 2.0 min on 16 vCPUs (AMD EPYC).", "Together these used 3.4 vCPU-hours."]}}